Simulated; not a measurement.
{"formula": "Ba2Y3Si2O8F5", "space_group": "Pba2", "property": "lattice thermal conductivity", "of": {"temperature_K": 300}, "method": {"name": "the phonons' Boltzmann equation with three-phonon, four-phonon and isotope scattering, and wave-like tunnelling between branches, on forces from r²SCAN", "program": "The DFT code, phono3py 4.13 and FourPhonon 1.3, with our own scripts for the force constants", "known_error": "In our test of r²SCAN near 300 K on 44 crystals that are bonded in three dimensions, it lay typically 13% above single crystals' measured values and 50% above polycrystals', and one in ten was off by a factor of 2."}, "notes": ["The conductivity is a mean over directions, for the perfect lattice as it is at 0 K, whether or not that survives to this temperature.", "The force constants were fitted to the forces in 70 randomly displaced supercells, with Born charges found by perturbation theory with r²SCAN.", "The strongest bonds set the cubic forces' share, which says little of a loosely held atom.", "The carriers' medians are weighted by the heat that each mode carries, and that of the free path needn't be the product of the other two. These medians follow whichever modes still carry the heat, so more scattering can raise them.", "Branches are counted from the lowest at each wavevector.", "The phonons' mesh has 105 wavevectors, and a listed mode's share of the heat is that of all its equivalent wavevectors together. The modes nearest Γ also stand for the longer waves that the mesh misses, so their shares, and those of the lowest frequencies, depend on the mesh.", "Tunnelling between branches is in the conductivity, and is left out of the shares of the heat and of the medians.", "An element's sites are numbered in the order in which the structure lists them.", "Wavevectors q are in the reciprocal axes of the conventional cell.", "The remaining notes are on the crystal's structure and ground state.", "The gap in r²SCAN is typically 20 to 30% too narrow, by our tests."], "structure": {"cell": {"a": 8.874, "b": 12.647, "c": 5.095}, "sites": [["Ba", "4c", 0.1414, 0.2945, 0], ["Y", "2a", 0, 0, 0.0042], ["Y", "4c", 0.1781, 0.5609, 0.444], ["Si", "4c", 0.0766, 0.8429, 0.4386], ["O", "4c", 0.0825, 0.8581, 0.7536], ["O", "4c", 0.0885, 0.1264, 0.3176], ["O", "4c", 0.1222, 0.7259, 0.3339], ["O", "4c", 0.1873, 0.9259, 0.2804], ["F", "2b", 0, 0.5, 0.1551], ["F", "4c", 0.0622, 0.4102, 0.6093], ["F", "4c", 0.2273, 0.0779, 0.8436]], "relaxed_in": "r²SCAN", "starting_structure": "a measured one from the Crystallography Open Database"}, "values": {"conductivity_W_per_m_K": 1.5, "conductivity_by_axis_W_per_m_K": {"a": 1.8, "b": 1.5, "c": 1.3}, "isotopically_pure_conductivity_W_per_m_K": 1.5, "conductivity_in_100_nm_grains_W_per_m_K": 1.3, "conductivity_by_axis_within_one_100_nm_grain_W_per_m_K": {"a": 1.4, "b": 1.3, "c": 1.1}, "frequency_below_which_heat_is_carried_in_100_nm_grains_cm-1": {"50%": 45, "90%": 308}, "percent_of_heat_by_the_lowest_three_branches_in_100_nm_grains": 61, "lattice_thermal_diffusivity_mm2_per_s": 0.67, "isochoric_heat_capacity_MJ_per_m3_K": 2.25, "heat_carriers": {"median_free_path_nm": 23, "median_speed_km_per_s": 2.5, "median_lifetime_ps": 9.3, "percent_of_heat_capacity_that_carries_half_the_heat": 0.33}, "frequency_below_which_heat_is_carried_cm-1": {"50%": 43, "90%": 253}, "percent_of_heat_by_frequency_cm-1": {"0 to 50": 66, "50 to 100": 15, "100 to 150": 4, "150 to 200": 2, "200 to 250": 3, "250 to 300": 2, "300 to 350": 2, "350 to 400": 1, "400 to 450": 1, "over 450": 5}, "percent_of_heat_by_branch": {"1": 26, "2": 28, "3": 17, "4": 2, "5": 2, "6": 1, "7 to 120": 25}, "modes_that_carry_the_most_heat": [{"branch": 3, "at": "q = (1/5, 0, 0)", "equivalent_wavevectors": 2, "frequency_cm-1": 43, "speed_km_per_s": 5.2, "lifetime_ps": 14, "percent_of_heat": 7.9}, {"branch": 3, "at": "q = (0, 0, 1/7)", "equivalent_wavevectors": 2, "frequency_cm-1": 45, "speed_km_per_s": 4.4, "lifetime_ps": 12, "percent_of_heat": 6.2}, {"branch": 2, "at": "q = (1/5, 0, 0)", "equivalent_wavevectors": 2, "frequency_cm-1": 25, "speed_km_per_s": 3.2, "lifetime_ps": 28, "percent_of_heat": 5.7}, {"branch": 2, "at": "q = (0, 1/3, 0)", "equivalent_wavevectors": 2, "frequency_cm-1": 29, "speed_km_per_s": 3.1, "lifetime_ps": 21, "percent_of_heat": 5.6}, {"branch": 2, "at": "q = (1/5, 1/3, 0)", "equivalent_wavevectors": 4, "frequency_cm-1": 37, "speed_km_per_s": 2.9, "lifetime_ps": 12, "percent_of_heat": 4.5}, {"branch": 1, "at": "q = (1/5, 0, 0)", "equivalent_wavevectors": 2, "frequency_cm-1": 22, "speed_km_per_s": 2.9, "lifetime_ps": 24, "percent_of_heat": 4.2}, {"branch": 1, "at": "q = (1/5, 0, 1/7)", "equivalent_wavevectors": 4, "frequency_cm-1": 32, "speed_km_per_s": 2.4, "lifetime_ps": 17, "percent_of_heat": 4.1}, {"branch": 1, "at": "q = (1/5, 1/3, 1/7)", "equivalent_wavevectors": 8, "frequency_cm-1": 39, "speed_km_per_s": 2.2, "lifetime_ps": 9.4, "percent_of_heat": 3.7}], "heat_capacity_weighted_anharmonic_linewidth_percent_of_frequency": 3.0, "cubic_forces_at_classical_thermal_displacements_percent_of_harmonic": 15, "four_phonon_percent_of_heat_carrying_phonons_scattering": 11, "tunnelling_percent_of_conductivity": 32}, "ground_state": {"method": "r²SCAN", "program": "dft", "energy_above_hull_meV_per_atom": 3, "magnetic_order": "none"}, "notes_on_the_results": {"notes": ["The conductivity would be 10% higher without four-phonon scattering, and unchanged in the relaxation-time approximation.", "Our own correction for the longest sound waves, which phono3py's mesh samples poorly, gives 16% of the conductivity.", "The grains' walls are taken to scatter every phonon. The conductivity in grains includes 0.48 W/(m K) of tunnelling, which was calculated again with the walls' scattering added to the modes' widths. The values by axis within one grain include tunnelling.", "Tunnelling isn't calculated again for the mean values without four-phonon scattering and with one isotope of each element, but is held at 0.48 W/(m K).", "By the fitted force constants, the lowest optical mode at Γ is 61 cm⁻¹, with 87% of its kinetic energy on Ba; and the lowest mode of the waves that double the cell, at q = (0, 1/2, 0), is 38 cm⁻¹, moving the atoms mostly along c, with 45% of its kinetic energy on Ba, 27% on Y (17% on Y2) and 14% on O. Under 40 cm⁻¹ the fit can be off by tens of cm⁻¹, and can hide a weak instability. A mode can be low because its atoms are heavy, so these shares needn't show which atom is held most loosely.", "A separate calculation of its harmonic spectrum, by frozen waves, found no imaginary mode at its own wavevectors."]}, "run_times": {"this_property": ["Drawing of randomly displaced supercells: 5 s on 4 vCPUs (AMD EPYC).", "r²SCAN single point, 74 runs: from 12 s (120 atoms, 2 k-points) to 55 s (200 atoms, 4 k-points) on 16 vCPUs (AMD EPYC), summing to 29 min.", "r²SCAN DFPT permittivity and Born charges with their ground state (40 atoms, 24 k-points, further k-points of its own for the field's response): 52 s on 16 vCPUs (AMD EPYC).", "phono3py and FourPhonon, phonon Boltzmann transport with three-phonon scattering and randomly sampled four-phonon processes, after a fit of force constants to given forces (40 atoms, 105 three-phonon q-points): 13 min on 16 vCPUs (AMD EPYC).", "Together these used 11 vCPU-hours."]}}